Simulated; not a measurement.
{"formula": "Cs3CoO3", "space_group": "Cmcm", "property": "refractive index and optical absorption", "method": {"name": "r²SCAN+U+rVV10 by independent particles, moved to HSE06's gap, without excitons, local fields, phonons or spin–orbit coupling", "program": "dft", "known_error": "We have no test on magnets, and in our tests on 54 other crystals with direct gaps over 1.2 eV, it missed the refractive index measured below the gap by 3% on average."}, "notes": ["In a magnet one shift for all transitions is crude, and those within an ion's own shell, which colour many such crystals, are missing.", "The onsets share the error of HSE06's gap. In our tests on 44 magnetic insulators of 3d metals, HSE06 missed the measured gap, mostly an edge of absorption, by 0.7 eV on average, and was usually too wide.", "The remaining notes are on the crystal's structure and ground state.", "In our tests on oxides, the gap in r²SCAN with a U missed measured ones by 0.5 eV on average, and was about as often too wide as too narrow.", "r²SCAN+U+rVV10 can choose the wrong magnetic order, or give one to a crystal that really has none."], "caution": "Some of these results are doubtful; see the notes after them.", "structure": {"cell": {"a": 9.56, "b": 11.838, "c": 6.058}, "sites": [["Cs", "4c", 0, 0.1073, 0.25], ["Cs", "8g", 0.2002, 0.3871, 0.25], ["Co", "4c", 0, 0.7089, 0.25], ["O", "4c", 0, 0.8605, 0.25], ["O", "8g", 0.1653, 0.6424, 0.25]], "relaxed_in": "r²SCAN+U+rVV10 (U = 2.3 eV on Co)", "starting_structure": "a calculated one from the Alexandria database"}, "values": {"refractive_index_at_long_wavelengths": 1.81, "electronic_permittivity": 3.27, "refractive_index_at_589_nm": 1.85, "refractive_index_at_589_nm_by_polarisation": {"along a": 1.93, "along b": 1.87, "along c": 1.75}, "birefringence_at_long_wavelengths": 0.151, "birefringence_at_589_nm": 0.18, "abbe_number": 24, "onset_of_direct_absorption_at_1_per_μm_eV": 4.1, "onset_above_band_gap_eV": 0.57, "onset_of_direct_absorption_at_10_per_μm_eV": 4.15, "direct_absorption_at_589_nm_per_μm": 0, "efficiency_of_an_ideal_solar_cell_0.5_μm_thick_by_direct_absorption_percent": 0.2}, "ground_state": {"method": "r²SCAN+U+rVV10", "program": "dft", "energy_above_hull_meV_per_atom": 0, "magnetic_order": "antiferromagnetic"}, "notes_on_the_results": {"notes": ["Every transition is moved up by 1.24 eV, which makes the least direct gap 3.54 eV, as in HSE06. That is also its band gap, to within 0.02 eV.", "The transition across r²SCAN+U+rVV10's least direct gap is forbidden or nearly so: its Kane energy 2|p|²/m is under 0.01 eV. The first transition at that point whose mean Kane energy is 1 eV or more lies 1.15 eV higher.", "Direct absorption that is under 1 per μm, but can still matter in a thick piece, begins at the least direct gap of 3.54 eV.", "Some polarisation reaches 1 per μm at 3.90 eV, and at 4.54 eV all of them do, a spread of 0.64 eV. By axis, it is first reached at 4.09 eV along a, 3.90 eV along b and 4.54 eV along c. In between, the strongest absorption falls back to 0.41 per μm, at 4.06 eV.", "Up to 11 eV, the mean ε₂, smoothed by 0.1 eV, has peaks of 0.33 at 4.2 eV, 2.5 at 4.8 eV, 3.3 at 5.4 eV and 3.4 at 7.7 eV.", "The order of its spins splits polarisations that the given structure makes alike, so the spread of the onsets is unsure, and the birefringence may owe something to that order.", "The remaining notes are on the crystal's structure and ground state.", "The crystal's relaxation began in space group P2_1/m with 14 atoms in the primitive cell, and ended within 0.03 Å of the higher symmetry of space group Cmcm."]}, "run_times": {"this_property": ["HSE06 single point with band energies (28 atoms, 12 k-points, bands at 6 k-points, spin-polarised): 78 s on 32 vCPUs (Intel Xeon).", "r²SCAN+U+rVV10 single point with independent-particle optics (28 atoms, 60 k-points, 269 bands, k·p interpolation between the k-points, spin-polarised): 5.2 min on 16 vCPUs (Intel Xeon).", "r²SCAN+U+rVV10 single point with independent-particle optics (28 atoms, 60 k-points, 1 k-point for the optics, 68 empty bands, spin-polarised): 84 s on 16 vCPUs (Intel Xeon).", "Together these used 2.4 vCPU-hours."]}}